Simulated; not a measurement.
{"formula": "CrPd3Cu", "space_group": "C2/c", "property": "relaxed structure and formation energy", "method": {"name": "r²SCAN", "program": "dft", "known_error": "On magnetic metals in our tests, it missed measured formation enthalpies by 0.08 eV per atom and volumes by 2% on average. Its competing phases and elements may have used any of our builds. Put on one zero, their energies agreed within 0.13 meV per atom in nine of ten, but about one magnetic run in fifty ended in another state."}, "notes": ["A learned potential took the relaxation's first steps, and DFT finished it. No distortion of lower symmetry was looked for, except any that an order of spins or orbitals brings, so the crystal may be unstable against one.", "The hull is built from a list of measured and predicted phases of these elements, in the same method. Most of those were relaxed by a learned potential and then loosely by DFT, which in a few left the potential's cell as it was.", "In our tests the cohesive energies of 22 transition metals missed by 0.4 eV per atom on average, and a compound carries its elements' errors in proportion.", "The states at the Fermi level are averaged over about 0.1 eV.", "A label such as Pd1 counts that element's sites, in the structure's order.", "The formation energy is relative to antiferromagnetic bcc Cr, fcc Pd (ferromagnetic in r²SCAN, unlike the real metal; the moments lower that metal by about 10 meV per Pd atom) and fcc Cu.", "Our list of phases has no other structure of this formula, so none was compared.", "r²SCAN puts the magnetic metals Cr, Fe and Co too low in energy beside many of their compounds, so one that has been made can seem unstable, most of all where that element is among its competing phases. In our tests, the formation energies of CoSb, Co₂P, Zr₂Co, HfCo₂, FeGe, FeSi and Cr₃Si lay about 0.1 to 0.2 eV per atom above measured ones, but those of Pt's alloys with Cr or Fe (CrPt₃, FePt, FePt₃ and Fe₃Pt) lay about as far below.", "A non-collinear magnetic order, of which none was calculated, may be lower.", "r²SCAN can give a metal moments that are too large, or that the real one lacks, and can choose the wrong order."], "structure": {"cell": {"a": 4.624, "b": 13.855, "c": 4.609, "beta": 106.33}, "sites": [["Cr", "4e", 0, 0.1505, 0.25], ["Pd", "4e", 0, 0.5534, 0.25], ["Pd", "4e", 0, 0.7497, 0.25], ["Pd", "4e", 0, 0.9454, 0.25], ["Cu", "4e", 0, 0.3518, 0.25]], "relaxed_in": "r²SCAN", "before_relaxation": {"source": "a calculated one from the Alexandria database", "space_group": "C2/c", "cell": {"a": 4.632, "b": 14.112, "c": 4.62, "beta": 105.24}, "sites": [["Cr", "4e", 0, 0.1502, 0.25], ["Pd", "4e", 0, 0.5541, 0.25], ["Pd", "4e", 0, 0.7495, 0.25], ["Pd", "4e", 0, 0.9441, 0.25], ["Cu", "4e", 0, 0.3507, 0.25]]}}, "values": {"formation_energy_eV_per_atom": -0.123, "energy_above_hull_meV_per_atom": 23, "cohesive_energy_eV_per_atom": 4.06, "band_gap_eV": 0.0, "states_at_fermi_level_per_eV_per_atom": 0.73, "unenhanced_sommerfeld_coefficient_mJ_per_K2_per_mol_of_atoms": 1.71, "density_g_per_cm3": 10.19, "volume_Å3_per_atom": 14.17, "magnetic_order": "antiferromagnetic", "kind_of_order_is_decided_in_this_method": true, "net_moment_μB_per_formula_unit": 0.0, "dimensions_of_bonding": 3, "is_polar": false, "nearest_neighbours_Å": {"Pd–Cu": 2.65, "Cr–Pd": 2.66}, "neighbours": {"Cr": "9 Pd at 2.66 to 2.84 Å and 3 Cu (2 at 2.77 and 1 at 2.79 Å) [cuboctahedron]", "Pd1": "3 Cu (2 at 2.65 and 1 at 2.79 Å), 2 Cr at 2.68 Å and 7 Pd at 2.72 to 2.77 Å [cuboctahedron]", "Pd2": "4 Cr at 2.69 Å, 4 Cu (2 at 2.70 and 2 at 2.71 Å) and 4 Pd (1 at 2.71, 1 at 2.72 and 2 at 2.77 Å) [cuboctahedron]", "Pd3": "2 Cu at 2.65 Å, 3 Cr (2 at 2.66 and 1 at 2.84 Å) and 7 Pd at 2.71 to 2.77 Å [cuboctahedron]", "Cu": "9 Pd at 2.65 to 2.79 Å and 3 Cr (2 at 2.77 and 1 at 2.79 Å) [cuboctahedron]"}, "shortest_distances_of_other_pairs_Å": {"Cr–Cr": 3.91, "Cu–Cu": 3.95}, "lowest_mixture_of_other_formulas": [{"formula": "Cr3Pd7", "space_group": "C2/m", "share_of_atoms": 0.5, "formation_energy_eV_per_atom": -0.159, "structure_is_from": "Alexandria"}, {"formula": "Pd3Cu4", "space_group": "R-3", "share_of_atoms": 0.35, "formation_energy_eV_per_atom": -0.121, "structure_is_from": "Alexandria"}, {"formula": "CrPd2", "space_group": "Immm", "share_of_atoms": 0.15, "formation_energy_eV_per_atom": -0.161, "structure_is_by_analogy": true}], "energy_above_that_mixture_meV_per_atom": 23}, "run_times": {"relaxation_and_ground_state": ["The learned potential PET-OMat, first guess at the structure, which DFT may not use (10 atoms): 7 s on 4 vCPUs (Intel Xeon).", "r²SCAN single point (10 atoms, 75 k-points, spin-polarised): 18 s on 4 vCPUs (Intel Xeon).", "r²SCAN single point, 18 runs (spin-polarised): from 7 s (10 atoms, 240 k-points, light settings) to 67 s (40 atoms, 84 k-points, light settings) on 16 vCPUs, summing to 8.6 min.", "r²SCAN relaxation, 2 runs (10 atoms, 280 k-points, spin-polarised): 17 s (4 steps) and 28 s (6 steps) on 16 vCPUs (AMD EPYC).", "r²SCAN single point with band energies (10 atoms, 675 k-points, bands at 481 k-points, spin-polarised): 1.7 min on 16 vCPUs (AMD EPYC).", "Together these used 3.0 vCPU-hours."]}}